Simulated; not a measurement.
{"formula": "BaRuSbO6", "space_group": "P312", "property": "magnetic ground state among collinear orders", "method": {"name": "r²SCAN", "program": "dft", "known_error": "On insulators without a U in our tests, it told rightly whether a magnet has a net moment or is an antiferromagnet in 124 of 135, missed measured ordered moments by 0.4 μB on average, and gave an order to 9 of 22 that really have none. Its competing phases and elements may have used one too. Put on one zero, their energies agreed within 0.13 meV per atom in nine of ten, but about one magnetic run in fifty ended in another state."}, "notes": ["The moments are spins alone, and a site's is that within a sphere whose radius is about 0.4 of its atom's shortest bond. That holds only a third to three quarters of a 4d or 5d ion's spin.", "The values with spin–orbit coupling rest on a further run, with no atom moved and the spins started along c. All the others leave it out.", "The magnetic orders were compared without spin–orbit coupling, which is strong on Ru, and can change which is lowest."], "caution": "Some of these results are doubtful; see the notes after them.", "structure": {"cell": {"a": 5.273, "c": 5.782}, "sites": [["Ba", "1a", 0, 0, 0], ["Ru", "1d", "1/3", "2/3", 0.5], ["Sb", "1f", "2/3", "1/3", 0.5], ["O", "6l", 0.0054, 0.3849, 0.6901]], "relaxed_in": "r²SCAN", "starting_structure": "a calculated one from the Alexandria database"}, "values": {"magnetic_order": "antiferromagnetic", "kind_of_order_is_decided_in_this_method": true, "net_moment_μB_per_formula_unit": 0.0, "site_moments_μB": {"Ru": [1.57, -1.57], "O": [0.11, -0.11]}, "with_spin_orbit": {"sizes_of_spin_moments_μB": {"Ru": 1.57}}, "without_it_on_the_same_k_points": {"sizes_of_spin_moments_μB": {"Ru": 1.57}}, "list_of_orders": [{"order": "the ground state's order (spins opposed in 2/3 of the Ru–Ru pairs at 5.27 Å and none at 5.78 Å)", "energy_meV_per_magnetic_atom": -22}, {"order": "spins opposed in 2/3 of the Ru–Ru pairs at 5.27 Å and all at 5.78 Å", "energy_meV_per_magnetic_atom": -21}, {"order": "spins opposed in none of the Ru–Ru pairs at 5.27 Å and all at 5.78 Å", "energy_meV_per_magnetic_atom": -2.3}, {"order": "parallel spins", "energy_meV_per_magnetic_atom": 0}]}, "ground_state": {"method": "r²SCAN", "program": "dft", "energy_above_hull_meV_per_atom": 26}, "notes_on_the_results": {"notes": ["By their coarse meshes of k-points, the list's energies can be several meV off.", "Spins are opposed in 2/3 of the Ru–Ru pairs at 5.27 Å and in none at 5.78 Å. The spins form alternating (100) layers, 4.6 Å apart.", "This is the lowest state found from five collinear starts. The list's distances and energies, per Ru, are from rougher runs with fewer k-points, on the structure relaxed from parallel spins. With the two compared states relaxed and with the full k-points, this state lies 22 meV per Ru below parallel spins. The list leaves out the state without moments, which lies at +976.", "By our own fit to the orders' energies, the Ru–Ru pairs at 5.27 Å favour opposed spins, yet this order has 1/3 of them parallel. So a non-collinear order, which this search leaves out, is likely to be lower.", "Without a U, the gap in r²SCAN of a compound with moments on an open d shell can be several times too narrow."]}}